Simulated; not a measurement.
{"material": "amorphous Ba₀.₆Ta₀.₄O₁.₆ on monolayer MoSe₂", "family": "amorphous insulators on monolayer channels", "design": {"channel": "MoSe2", "host": "Ba", "guest": "Ta", "share": 0.4, "nitrogen": 0}, "what": "one periodic stack of amorphous Ba₀.₆Ta₀.₄O₁.₆ and monolayer MoSe₂, with two interfaces", "formula": "Ba27Mo12Ta18H8O76Se24", "method": "A stack is periodic, with one perfect trigonal prismatic sheet of 12 formula units between the two faces of a film of the insulator. The film was melted and quenched alone by the learned potential PET-MAD, with every mass set to 25 u, and four hydrogens on each face, which extra anions balance (two H₂O in an oxide). Restraints kept it within 21 Å, the anions apart, and each hydrogen on an anion near its face. That potential, with D3's dispersion, laid the sheet on the film and set the stack's height. Then r²SCAN+rVV10 relaxed its atoms for up to about eight steps at Γ, and r²SCAN at one other k-point lined up the sheet and the film's middle by the potentials at their atoms. The insulator's edges are medians over 6 cells of the glass alone, which PET-MAD quenched and r²SCAN relaxed. They are from PBE0 with 1/ε∞ of exact exchange, in one snapshot of PET-MAD's zero-point and 300 K vibrations. The sheet is cut from the 2H crystal, as r²SCAN+rVV10 relaxes that. Its edges are the free sheet's in HSE06, each moved as spin–orbit coupling moves r²SCAN's. The code is our DFT code, but for the crystal, the spin–orbit shifts and the glass's ε∞, which are VASP's.", "check_against_measurements": {"summary": "This method failed its check, against 20 barriers for holes by photoemission on MoS₂ and WS₂ of one or more layers. A change of insulator was 1.31 eV off (root mean square), where 0.5 was allowed and predicting no change gives 1.28. The values were 1.0 eV off, and the worst, one each of TiO₂ and ZnO, 2.5 eV. Three changes of channel on silica were 0.95 eV off, against 0.57. Six conduction edges by internal photoemission were from 0.4 eV too low to 1.4 eV too high. These figures are from before hydrogen was tethered to the anions in the melt. The channel's gap, which the barrier for electrons subtracts, is unchecked, as are the density, the permittivity and the bonds.", "properties": {}}, "caveats": ["The barriers rest on the dipoles of the film's faces, which the potential and the assumed amount of hydrogen set, and the standard errors leave that out. The potential feels no long-range field, and nothing keeps a film unpolarised. So a stack's barriers are for the film's middle, between faces whose own can differ by 2 eV. An insulator that is grown on a sheet may meet it quite differently, and its screening of the sheet's gap isn't included.", "A stack has a gap if r²SCAN gives it over 0.3 eV at its one k-point. The others are averaged in, and the mean is unsound if they are the majority.", "By our own rule, a cell is partly crystallised if its cations' strongest Bragg peak is over half a perfect crystal's. Glassy ones have 0.15 to 0.4 of it, and some lie between.", "The hybrid's gaps of these glasses can miss those of real films by about 2 eV either way. Silica's is 9.9 eV against a measured 8.9 (Afanas'ev and Stesmans, 2000).", "The quick quench leaves defects in some films, such as molecules of water, or silicon with under four anions."], "this_stack": {"electron_barrier_ev": 3.436, "hole_barrier_ev": 0.675, "r2scan_gap_at_one_k_point_ev": 1.353}, "mean_of_all_stacks": {"electron_barrier_ev": 3.203, "hole_barrier_ev": 0.907, "percent_with_a_gap": 100.0}, "partly_crystallised": false, "strongest_bragg_peak_of_the_cations": 0.303, "closest_pair_across_without_hydrogen": {"atoms": "Se–O", "angstrom": 2.9}, "hydrogens_on_no_anion": 0, "oxygens_with_two_or_more_hydrogens": 2, "quench_ps": 14.7, "structure_from_learned_potential": {"lattice_angstrom": [[11.46, 0.0, 0.0], [-5.73, 9.924, 0.0], [0.0, 0.0, 28.207]], "sites_fractional": [["Mo", 0.1301, 0.6917, 0.0584], ["Se", 0.7989, 0.3613, 0.9997], ["Se", 0.7985, 0.3599, 0.1173], ["Mo", 0.2992, 0.029, 0.0584], ["Se", 0.9646, 0.6924, 0.9995], ["Se", 0.9659, 0.6934, 0.117], ["Mo", 0.131, 0.1927, 0.0586], ["Se", 0.7987, 0.8593, 0.9997], ["Se", 0.7996, 0.8617, 0.116], ["Mo", 0.2969, 0.5272, 0.0584], ["Se", 0.9656, 0.1938, 0.9996], ["Se", 0.9647, 0.1934, 0.1171], ["Mo", 0.4654, 0.8608, 0.0588], ["Se", 0.131, 0.5265, 0.9995], ["Se", 0.1311, 0.5265, 0.1172], ["Mo", 0.466, 0.3603, 0.059], ["Se", 0.1318, 0.0263, 0.0002], ["Se", 0.1316, 0.0268, 0.1172], ["Mo", 0.632, 0.6931, 0.0584], ["Se", 0.2984, 0.3605, 0.0007], ["Se", 0.2978, 0.3604, 0.1172], ["Mo", 0.7993, 0.0277, 0.0582], ["Se", 0.4648, 0.6939, 0.0003], ["Se", 0.4639, 0.6923, 0.1166], ["Mo", 0.6322, 0.1952, 0.0584], ["Se", 0.2973, 0.86, 0.0003], ["Se", 0.2969, 0.8611, 0.1161], ["Mo", 0.7992, 0.5268, 0.0587], ["Se", 0.4655, 0.1946, 0.9996], ["Se", 0.4655, 0.194, 0.1173], ["Mo", 0.9659, 0.8592, 0.0583], ["Se", 0.6324, 0.5264, 0.0007], ["Se", 0.6325, 0.5274, 0.1176], ["Mo", 0.9649, 0.3603, 0.0584], ["Se", 0.6329, 0.0281, 0.0006], ["Se", 0.6325, 0.0286, 0.1168], ["O", 0.3076, 0.575, 0.3635], ["Ta", 0.8307, 0.4921, 0.4738], ["O", 0.2138, 0.1787, 0.7528], ["Ta", 0.6772, 0.385, 0.3148], ["Ta", 0.2109, 0.159, 0.4537], ["Ba", 0.8365, 0.5138, 0.8477], ["Ba", 0.789, 0.9175, 0.6434], ["Ba", 0.3567, 0.3168, 0.8829], ["O", 0.2527, 0.9651, 0.5181], ["Ba", 0.9009, 0.181, 0.8525], ["O", 0.0861, 0.0564, 0.5005], ["O", 0.0074, 0.4876, 0.4605], ["Ta", 0.4879, 0.5748, 0.6514], ["O", 0.0376, 0.4408, 0.8484], ["O", 0.5274, 0.657, 0.7098], ["O", 0.6039, 0.403, 0.2525], ["Ta", 0.0625, 0.5036, 0.5345], ["O", 0.492, 0.5593, 0.9143], ["O", 0.5622, 0.1351, 0.6432], ["O", 0.3256, 0.5493, 0.6283], ["O", 0.8552, 0.7631, 0.2108], ["O", 0.675, 0.0654, 0.4085], ["Ba", 0.781, 0.3513, 0.7063], ["O", 0.0925, 0.91, 0.7319], ["O", 0.7889, 0.9106, 0.4505], ["Ta", 0.3785, 0.7626, 0.3679], ["O", 0.1721, 0.5648, 0.7544], ["O", 0.7382, 0.3483, 0.433], ["Ba", 0.1422, 0.7767, 0.4525], ["O", 0.8547, 0.5767, 0.2899], ["O", 0.8402, 0.8243, 0.7222], ["Ta", 0.7217, 0.2458, 0.5794], ["O", 0.1017, 0.359, 0.5302], ["Ta", 0.65, 0.6796, 0.884], ["O", 0.5106, 0.9996, 0.8124], ["Ta", 0.2016, 0.5368, 0.8167], ["O", 0.6256, 0.9878, 0.5008], ["O", 0.8422, 0.3368, 0.5287], ["O", 0.557, 0.1673, 0.5481], ["O", 0.5346, 0.209, 0.7465], ["O", 0.5147, 0.8546, 0.635], ["O", 0.1779, 0.8879, 0.6108], ["Ba", 0.7409, 0.7239, 0.5126], ["O", 0.0179, 0.2743, 0.3153], ["O", 0.2748, 0.5406, 0.2515], ["O", 0.7894, 0.6601, 0.9072], ["Ba", 0.4816, 0.8965, 0.894], ["O", 0.984, 0.7147, 0.7983], ["Ta", 0.0398, 0.0445, 0.7397], ["Ba", 0.2713, 0.9944, 0.3253], ["O", 0.2015, 0.1735, 0.3038], ["O", 0.9488, 0.8955, 0.5723], ["O", 0.6735, 0.7396, 0.2874], ["Ta", 0.9065, 0.7056, 0.7396], ["O", 0.0144, 0.1014, 0.6806], ["Ba", 0.1202, 0.3094, 0.621], ["O", 0.536, 0.7153, 0.4752], ["O", 0.6229, 0.8529, 0.2062], ["O", 0.7349, 0.3863, 0.6157], ["O", 0.1183, 0.7406, 0.2458], ["O", 0.8656, 0.6493, 0.4412], ["O", 0.367, 0.2922, 0.4815], ["O", 0.7757, 0.2749, 0.7945], ["O", 0.2025, 0.7478, 0.3633], ["Ba", 0.6632, 0.8492, 0.7776], ["Ta", 0.6171, 0.8914, 0.4442], ["Ba", 0.2122, 0.6749, 0.6724], ["O", 0.2327, 0.6453, 0.5183], ["O", 0.6321, 0.6484, 0.6076], ["Ta", 0.7562, 0.8458, 0.2375], ["O", 0.9247, 0.0426, 0.7868], ["Ba", 0.4853, 0.3452, 0.5663], ["Ba", 0.8961, 0.1097, 0.5157], ["O", 0.4044, 0.8444, 0.4297], ["Ba", 0.5217, 0.1412, 0.4541], ["O", 0.0828, 0.107, 0.8901], ["O", 0.2499, 0.0277, 0.8739], ["O", 0.374, 0.9162, 0.7095], ["Ta", 0.5379, 0.9868, 0.6778], ["O", 0.7516, 0.5368, 0.7492], ["O", 0.5396, 0.2033, 0.3157], ["Ba", 0.8997, 0.6448, 0.6065], ["O", 0.6201, 0.4731, 0.3539], ["Ba", 0.3892, 0.4397, 0.3097], ["O", 0.2937, 0.4413, 0.8206], ["Ba", 0.6763, 0.059, 0.3211], ["Ba", 0.3082, 0.5074, 0.4622], ["Ba", 0.3171, 0.1092, 0.6779], ["O", 0.4483, 0.0723, 0.2368], ["Ta", 0.5924, 0.1883, 0.8069], ["Ba", 0.4132, 0.877, 0.5524], ["Ba", 0.0738, 0.5254, 0.3092], ["O", 0.6654, 0.1642, 0.8825], ["O", 0.9714, 0.6155, 0.5262], ["O", 0.4308, 0.8692, 0.3114], ["Ta", 0.9597, 0.7365, 0.2588], ["O", 0.5721, 0.8066, 0.3774], ["O", 0.8037, 0.1464, 0.6008], ["O", 0.2966, 0.7085, 0.8437], ["O", 0.9346, 0.0302, 0.3623], ["O", 0.6904, 0.0258, 0.7115], ["O", 0.0001, 0.8743, 0.3002], ["O", 0.6313, 0.6249, 0.8217], ["O", 0.5506, 0.3074, 0.8393], ["O", 0.9715, 0.6388, 0.692], ["O", 0.8158, 0.3497, 0.331], ["O", 0.144, 0.258, 0.4252], ["O", 0.6747, 0.856, 0.8772], ["O", 0.4463, 0.3982, 0.6626], ["Ba", 0.4811, 0.4253, 0.7627], ["Ta", 0.1436, 0.9841, 0.5647], ["Ba", 0.3772, 0.7942, 0.2246], ["O", 0.2562, 0.0572, 0.4135], ["O", 0.8751, 0.0229, 0.26], ["Ba", 0.9145, 0.2766, 0.4051], ["Ta", 0.0186, 0.1164, 0.3087], ["O", 0.0503, 0.5066, 0.6013], ["O", 0.6925, 0.4808, 0.5141], ["O", 0.2303, 0.1558, 0.5924], ["Ba", 0.2432, 0.8812, 0.7962], ["Ba", 0.7846, 0.757, 0.3733], ["H", 0.2413, 0.4858, 0.2234], ["H", 0.4924, 0.1358, 0.2643], ["H", 0.6578, 0.4828, 0.2337], ["H", 0.456, 0.1299, 0.2105], ["H", 0.1384, 0.0611, 0.8798], ["H", 0.6543, 0.2167, 0.9068], ["H", 0.2343, 0.9825, 0.904], ["H", 0.0516, 0.0697, 0.9213]]}, "structure_after_r2scan": {"lattice_angstrom": [[11.46, 0.0, 0.0], [-5.73, 9.924, 0.0], [0.0, 0.0, 28.207]], "sites_fractional": [["Mo", 0.142, 0.7088, 0.0592], ["Se", 0.8102, 0.3783, 0.0002], ["Se", 0.8105, 0.3769, 0.1184], ["Mo", 0.3105, 0.0454, 0.0597], ["Se", 0.9757, 0.7088, 0.9997], ["Se", 0.9778, 0.7102, 0.1183], ["Mo", 0.1424, 0.2094, 0.0597], ["Se", 0.8111, 0.8766, 0.9999], ["Se", 0.8122, 0.8781, 0.1168], ["Mo", 0.3088, 0.5433, 0.0585], ["Se", 0.9773, 0.2105, 0.0], ["Se", 0.9762, 0.2105, 0.1184], ["Mo", 0.4776, 0.8775, 0.0596], ["Se", 0.1422, 0.5433, 0.9996], ["Se", 0.1433, 0.5432, 0.1181], ["Mo", 0.4774, 0.378, 0.06], ["Se", 0.1445, 0.0441, 0.0006], ["Se", 0.1428, 0.0431, 0.1187], ["Mo", 0.6436, 0.7094, 0.059], ["Se", 0.3095, 0.3759, 0.0009], ["Se", 0.3091, 0.3776, 0.1183], ["Mo", 0.8107, 0.0443, 0.0592], ["Se", 0.477, 0.7104, 0.0001], ["Se", 0.4753, 0.7077, 0.1172], ["Mo", 0.6436, 0.2113, 0.0592], ["Se", 0.3089, 0.8775, 0.0012], ["Se", 0.3092, 0.8771, 0.1178], ["Mo", 0.8104, 0.5443, 0.0597], ["Se", 0.4767, 0.2117, 0.0004], ["Se", 0.4777, 0.2112, 0.1186], ["Mo", 0.9783, 0.8762, 0.0589], ["Se", 0.6438, 0.5424, 0.0007], ["Se", 0.6439, 0.5445, 0.1189], ["Mo", 0.9768, 0.3769, 0.0591], ["Se", 0.6448, 0.0449, 0.0009], ["Se", 0.6443, 0.0452, 0.1182], ["O", 0.2849, 0.5656, 0.3726], ["Ta", 0.8199, 0.4826, 0.4694], ["O", 0.2081, 0.1705, 0.754], ["Ta", 0.6729, 0.3699, 0.3149], ["Ta", 0.2113, 0.1542, 0.4518], ["Ba", 0.8288, 0.5145, 0.8461], ["Ba", 0.786, 0.912, 0.6425], ["Ba", 0.3496, 0.3114, 0.8818], ["O", 0.2496, 0.9622, 0.5179], ["Ba", 0.9031, 0.1879, 0.8479], ["O", 0.0835, 0.0543, 0.4984], ["O", 0.996, 0.4791, 0.459], ["Ta", 0.4856, 0.5684, 0.6509], ["O", 0.0333, 0.446, 0.8473], ["O", 0.526, 0.6507, 0.7094], ["O", 0.6367, 0.3657, 0.2463], ["Ta", 0.0451, 0.4936, 0.534], ["O", 0.4908, 0.5503, 0.9199], ["O", 0.5704, 0.1357, 0.6443], ["O", 0.3212, 0.5399, 0.6283], ["O", 0.8473, 0.7587, 0.2107], ["O", 0.6695, 0.0551, 0.4099], ["Ba", 0.767, 0.3507, 0.7038], ["O", 0.0927, 0.9041, 0.7301], ["O", 0.7803, 0.8961, 0.4488], ["Ta", 0.3644, 0.7542, 0.3726], ["O", 0.1898, 0.5955, 0.7586], ["O", 0.731, 0.3432, 0.4264], ["Ba", 0.1296, 0.772, 0.4537], ["O", 0.8533, 0.5819, 0.2919], ["O", 0.8425, 0.8242, 0.7226], ["Ta", 0.7156, 0.237, 0.5794], ["O", 0.0896, 0.352, 0.5287], ["Ta", 0.6445, 0.6748, 0.8874], ["O", 0.5131, 0.9989, 0.8125], ["Ta", 0.2033, 0.5458, 0.8197], ["O", 0.6247, 0.9821, 0.5018], ["O", 0.8298, 0.3251, 0.5264], ["O", 0.5496, 0.1566, 0.5492], ["O", 0.5259, 0.2061, 0.7477], ["O", 0.5116, 0.8498, 0.6327], ["O", 0.1688, 0.8813, 0.6102], ["Ba", 0.7346, 0.7123, 0.5119], ["O", 0.046, 0.2876, 0.312], ["O", 0.2806, 0.5401, 0.2583], ["O", 0.7905, 0.6664, 0.9105], ["Ba", 0.4831, 0.9069, 0.8953], ["O", 0.9849, 0.7142, 0.7984], ["Ta", 0.0346, 0.036, 0.7392], ["Ba", 0.2672, 0.9837, 0.3248], ["O", 0.1956, 0.1578, 0.3051], ["O", 0.9436, 0.8923, 0.5705], ["O", 0.6877, 0.7989, 0.286], ["Ta", 0.9092, 0.7046, 0.7394], ["O", 0.0137, 0.0954, 0.6801], ["Ba", 0.1098, 0.3015, 0.6197], ["O", 0.5254, 0.7104, 0.4796], ["O", 0.6334, 0.8704, 0.1985], ["O", 0.7298, 0.3837, 0.6121], ["O", 0.1177, 0.7465, 0.2469], ["O", 0.8562, 0.6414, 0.4377], ["O", 0.3644, 0.2866, 0.4807], ["O", 0.7716, 0.2771, 0.7925], ["O", 0.1919, 0.7452, 0.366], ["Ba", 0.6598, 0.8408, 0.7778], ["Ta", 0.6105, 0.8819, 0.4457], ["Ba", 0.2095, 0.6724, 0.6698], ["O", 0.2154, 0.6369, 0.5185], ["O", 0.6306, 0.6414, 0.6072], ["Ta", 0.7693, 0.8691, 0.231], ["O", 0.9199, 0.0388, 0.786], ["Ba", 0.482, 0.3377, 0.5657], ["Ba", 0.8894, 0.1012, 0.5155], ["O", 0.3967, 0.8414, 0.4329], ["Ba", 0.5201, 0.1368, 0.4546], ["O", 0.0767, 0.0928, 0.8888], ["O", 0.2548, 0.024, 0.8751], ["O", 0.3715, 0.9122, 0.7072], ["Ta", 0.5365, 0.9803, 0.6764], ["O", 0.7497, 0.5393, 0.7504], ["O", 0.5352, 0.1912, 0.3203], ["Ba", 0.8946, 0.6432, 0.6068], ["O", 0.6084, 0.4694, 0.3455], ["Ba", 0.347, 0.4099, 0.327], ["O", 0.2902, 0.4446, 0.8224], ["Ba", 0.6678, 0.0316, 0.3236], ["Ba", 0.2974, 0.4993, 0.4666], ["Ba", 0.3117, 0.1037, 0.6773], ["O", 0.4686, 0.0645, 0.2393], ["Ta", 0.5897, 0.1875, 0.807], ["Ba", 0.4067, 0.8663, 0.55], ["Ba", 0.0684, 0.5283, 0.3099], ["O", 0.6692, 0.1707, 0.8818], ["O", 0.9533, 0.604, 0.5251], ["O", 0.4174, 0.8542, 0.3142], ["Ta", 0.956, 0.7385, 0.2592], ["O", 0.5565, 0.7907, 0.3798], ["O", 0.8064, 0.1446, 0.6006], ["O", 0.2954, 0.7104, 0.8511], ["O", 0.9044, 0.0335, 0.3535], ["O", 0.6843, 0.0106, 0.7113], ["O", 0.9909, 0.8771, 0.2995], ["O", 0.6257, 0.6148, 0.8261], ["O", 0.5461, 0.3046, 0.8402], ["O", 0.9675, 0.63, 0.6921], ["O", 0.8183, 0.3449, 0.3301], ["O", 0.1542, 0.2556, 0.4184], ["O", 0.6661, 0.8488, 0.8806], ["O", 0.4472, 0.3934, 0.6632], ["Ba", 0.4758, 0.422, 0.7626], ["Ta", 0.1386, 0.98, 0.5637], ["Ba", 0.3829, 0.786, 0.2281], ["O", 0.2574, 0.0512, 0.4128], ["O", 0.9029, 0.0492, 0.2464], ["Ba", 0.9124, 0.269, 0.4028], ["Ta", 0.0172, 0.1173, 0.3039], ["O", 0.0376, 0.4971, 0.6008], ["O", 0.6774, 0.4653, 0.5083], ["O", 0.2248, 0.1508, 0.5917], ["Ba", 0.2465, 0.8759, 0.7933], ["Ba", 0.772, 0.7479, 0.3695], ["H", 0.2404, 0.4712, 0.2342], ["H", 0.5002, 0.1206, 0.2691], ["H", 0.6895, 0.4501, 0.2302], ["H", 0.4952, 0.1333, 0.2152], ["H", 0.139, 0.0537, 0.8794], ["H", 0.6566, 0.227, 0.9041], ["H", 0.2251, 0.9644, 0.9022], ["H", 0.0099, 0.0225, 0.9087]]}, "definitions": "The barrier for holes is the channel's valence edge less the insulator's, and that for electrons is the insulator's conduction edge less the channel's. By our own rule, the glass's valence edge passes over one filled level for every 20 anions, which in oxides usually puts it 0.2 to 0.7 eV under the highest, and with nitrogen can put it further. Its conduction edge passes over up to as many empty levels that are spread over fewer than ten atoms.", "run_times": ["r²SCAN and HSE06 on the channel in our DFT code, 2 runs (3 to 12 atoms): 10 to 58 s each on 16 vCPUs (AMD EPYC).", "melt, quench and vibrations of the glass with PET-MAD, 6 runs (91 atoms): 1,327 to 1,896 s each on 4 vCPUs (AMD EPYC).", "r²SCAN relaxation of the glass in our DFT code, 6 runs (91 atoms): 195 to 1,430 s each on 16 vCPUs (AMD EPYC, Intel Xeon).", "levels of the glass in our DFT code, once with HSE06 and twice with dielectric-dependent PBE0, 6 runs (91 atoms): 225 to 419 s each on 16 vCPUs (AMD EPYC).", "melt and quench of the film with PET-MAD, 16 runs (129 atoms): 1,557 to 2,532 s each on 4 vCPUs (AMD EPYC).", "relaxation of the sheet on the film with PET-MAD and D3, 16 runs (165 atoms): 388 to 920 s each on 4 vCPUs (AMD EPYC).", "r²SCAN+rVV10 relaxation of the stack in our DFT code, 16 runs (165 atoms): 110 to 252 s each on 16 vCPUs (AMD EPYC, Intel Xeon)."]}